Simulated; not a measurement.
{"formula": "NbFeSb", "space_group": "F-43m", "property": "Mössbauer parameters", "of": {"nucleus": "121Sb"}, "method": {"name": "r²SCAN", "program": "dft", "known_error": "In our tests its isomer shifts missed 16 measured ones by 0.5 mm/s on average, and its quadrupole couplings missed 83 measured ones of various elements, three of them Sb's, by 10% in the median."}, "notes": ["The parameters are for atoms at rest.", "The isomer shift is against InSb, from the density at the nucleus by a straight line that is fitted to measured shifts. In our tests that line put InSb itself at +0.47 mm/s, and not at zero. How well it ranks similar crystals hasn't been tested.", "The values leave out spin–orbit coupling."], "caution": "The crystal's structure or ground state is in some doubt; see the notes after the results.", "values": {"sites": {"Sb": {"isomer_shift_mm_per_s": 3.19, "quadrupole_coupling_mm_per_s": 0}}}, "structure": {"cell": {"a": 5.925}, "sites": [["Nb", "4a", 0, 0, 0], ["Fe", "4c", 0.25, 0.25, 0.25], ["Sb", "4b", 0.5, 0.5, 0.5]], "relaxed_in": "r²SCAN", "starting_structure": "a calculated one from the Materials Project"}, "ground_state": {"method": "r²SCAN", "program": "dft", "energy_above_hull_meV_per_atom": 0, "magnetic_order": "none"}, "notes_on_the_results": {"notes": ["By Löwdin's projections, Sb's valence shell holds 1.44 s and 3.62 p electrons. These counts move charge from anions to cations, so they compare only between sites with like neighbours, and to about 0.03 electron. In a few test crystals an s electron was worth about −19 mm/s of shift, and a p electron +1.", "The remaining notes are on the crystal's structure and ground state.", "Without spin–orbit coupling, a narrow gap in r²SCAN of a compound of Sb, Te, Hg or Tl can be too wide as well as too narrow."]}, "run_times": {"this_property": ["r²SCAN single point with electric field gradients (3 atoms, 9×9×9 k-mesh): 6 s on 4 vCPUs (Intel Xeon).", "r²SCAN single point (3 atoms, 9×9×9 k-mesh): 5 s on 4 vCPUs (Intel Xeon).", "Together these used 44 vCPU-seconds."]}}